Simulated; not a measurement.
{"formula": "C9H8CuN4O3", "space_group": "P-1", "property": "Bader charges", "method": {"name": "r²SCAN+rVV10, with Bader's analysis of the density", "program": "our DFT code", "known_error": "In our tests on over 100 crystals, our DFT code's and VASP's mean charges of an element differed by 0.01 e in the median, and by about 0.3 e at most, in perchlorates, where our DFT code's match a calculation with all the electrons."}, "notes": ["Sites are numbered by element in the order of the structure's list, and are given only where an element's atoms differ by 0.05 e or more.", "A Bader charge is not an oxidation state: in a salt it's usually smaller, and in an alloy it also counts how the atoms share the space.", "Our own script averages the atoms' charges, and gives any maximum of the density on a bond between two like atoms of a non-metal or metalloid to those atoms.", "The remaining notes are on the crystal's structure and ground state.", "r²SCAN makes azides too stable beside N₂. So an azide can seem stable though the real one would release energy by giving off N₂.", "Without a U, the gap in r²SCAN+rVV10 of a compound with moments on an open d shell can be several times too narrow.", "r²SCAN+rVV10 can choose the wrong magnetic order, or give one to a crystal that really has none."], "caution": "The crystal's structure or ground state is in some doubt; see the notes after the results.", "structure": {"cell": {"a": 6.203, "b": 8.555, "c": 10.511, "alpha": 101.64, "beta": 96.11, "gamma": 104.63}, "sites": [["Cu", "1a", 0, 0, 0], ["Cu", "1d", 0.5, 0, 0], ["C", "2i", 0.0516, 0.5656, 0.7395], ["C", "2i", 0.0883, 0.7368, 0.4439], ["C", "2i", 0.1258, 0.73, 0.8379], ["C", "2i", 0.1347, 0.3627, 0.5718], ["C", "2i", 0.1602, 0.8876, 0.5429], ["C", "2i", 0.1704, 0.5339, 0.2774], ["C", "2i", 0.204, 0.5131, 0.6644], ["C", "2i", 0.2416, 0.6864, 0.3676], ["C", "2i", 0.3296, 0.3144, 0.9206], ["O", "2i", 0.0286, 0.2105, 0.1235], ["O", "2i", 0.2735, 0.1377, 0.8909], ["O", "2i", 0.336, 0.794, 0.8721], ["N", "2i", 0.2164, 0.0078, 0.6259], ["N", "2i", 0.2595, 0.9682, 0.1147], ["N", "2i", 0.3018, 0.0452, 0.2284], ["N", "2i", 0.3394, 0.1151, 0.3369], ["H", "2i", 0.2482, 0.3206, 0.5104], ["H", "2i", 0.1778, 0.3569, 0.9104], ["H", "2i", 0.2474, 0.0955, 0.7949], ["H", "2i", 0.2851, 0.489, 0.2186], ["H", "2i", 0.3748, 0.5933, 0.6778], ["H", "2i", 0.4169, 0.3594, 0.022], ["H", "2i", 0.4128, 0.7661, 0.3812], ["H", "2i", 0.4419, 0.363, 0.8557]], "relaxed_in": "r²SCAN+rVV10", "starting_structure": "a measured one from the Crystallography Open Database"}, "values": {"mean_charges_e": {"Cu": 1.22, "C": 0.36, "O": -1.21, "N": -0.48, "H": 0.14}, "charges_of_unlike_sites_e": {"C1": -0.02, "C2": 0.09, "C3": 1.72, "C4": 0.0, "C5": 0.97, "C6": -0.01, "C7": -0.01, "C8": 0.0, "C9": 0.49, "N1": -1.32, "N2": -0.39, "N3": -0.19, "N4": -0.02, "H1": 0.11, "H2": 0.03, "H3": 0.63, "H4": 0.08, "H5": 0.1, "H6": 0.05, "H7": 0.11, "H8": 0.01}, "mean_basin_volumes_Å3": {"Cu": 9.3, "C": 10.0, "O": 14.4, "N": 15.8, "H": 6.0}}, "ground_state": {"method": "r²SCAN+rVV10", "program": "our DFT code", "energy_above_hull_meV_per_atom": 319, "magnetic_order": "ferromagnetic", "kind_of_order_is_decided_in_this_method": false}, "notes_on_the_results": {"notes": ["The basins leave out 3% of the cell, where the density is under 0.001 electrons per bohr³.", "The remaining notes are on the crystal's structure and ground state.", "Its volume ends 7% smaller than in the measured structure from which it began. The calculation leaves out thermal and zero-point expansion.", "The magnetic order is undecided, since the lowest states are too close to rank with confidence."]}, "run_times": {"this_property": ["Our DFT code, r²SCAN+rVV10 single point with Bader charges (50 atoms, 84 k-points, spin-polarised): 95 s on 16 vCPUs (AMD EPYC)."]}}